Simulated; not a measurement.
{"formula": "Cs2Ac2ZrSe6", "space_group": "C2/m", "property": "point defect", "of": {"defect": "Hf on Ac's site"}, "method": {"name": "r²SCAN+rVV10 supercell at one k-point, searched from several starting structures in PBEsol, corrected for its size, and set against HSE06's band edges", "program": "VASP 6.6.1, with our DFT code for the band edges and the permittivity, our DFT code for the search for higher spins, and pydefect 0.10.1 for the correction", "known_error": "Twenty donors' levels were 0.15 eV from measured ones on average, but the seven deeper than 0.1 eV were 0.4 off and the worst 1.4; formation energies were 0.5 eV off for Schottky and Frenkel pairs, nearly all in halides, and a like calculation of neutral oxygen vacancies was 0.8 eV off."}, "notes": ["Charges from +2 to −1 were calculated, in a supercell of 55 atoms whose images lie 12.9 Å apart. There, at one mean-value k-point, away from Γ, VASP relaxed twelve defect structures with PBEsol, and then, with r²SCAN+rVV10, the best at each charge that the defect held. A relaxation stops, often at its first step in the second functional, once it is predicted to gain under 4 meV more in the first or 8 meV in the second, and that gain is counted. One that runs out of steps may have up to 50 meV left. The size correction (after Kumagai and Oba) uses a static permittivity of 6.8 to 16.9 by axis.", "Spin–orbit coupling is left out, though it is strong in the 5d shell of Hf, so any level or spin that involves that shell is less sure.", "The remaining notes are on the crystal's structure and ground state.", "The gap in r²SCAN+rVV10 is typically 20 to 30% too narrow, by our tests.", "With spin–orbit coupling a gap in r²SCAN+rVV10 is usually too narrow, so it needn't be nearer the real one than the gap without."], "caution": "Some of these results are doubtful; see the notes after them.", "values": {"host_band_gap_eV": 2.68, "stable_charges": [1, 0], "further_charges_may_be_stable": true, "transition_levels": [{"charges": "+1/0", "above_valence_band_eV": 2.32, "below_conduction_band_eV": 0.36, "kind": "electron localised at the defect"}], "formation_energy_with_fermi_level_at_valence_band_top_eV": {"+2": -1.59, "+1": -1.6, "0": 0.72}, "formation_energy_with_fermi_level_in_mid_gap_eV": -0.26, "growth_for_these_energies": {"favours_the_defect": "most", "chemical_potentials_from_elements_at_0_K_eV": {"Hf": -1.5, "Ac": -3.44}, "in_equilibrium_with": ["the phases into which the crystal would decompose, in its place", "solid Ac₂ZrSe₅ (structure by analogy)", "solid Cs₂ZrSe₃ from the Materials Project", "solid Cs₂HfSe₃ (structure by analogy)", "solid CsZr₂Se₄ from our own calculations"]}, "unpaired_electrons": {"+1": 0, "0": 1}, "capture_of_a_carrier": {"charge_before": 0, "captures": "hole", "zero_phonon_line_eV": 2.32, "relaxation_energy_eV": 0.29, "mean_phonon_energy_meV": 20, "huang_rhys_factor": 14.2, "classical_barrier_to_nonradiative_capture_eV": 3.54, "emission_peak_if_radiative_eV": 2.03, "emission_width_at_300_K_eV": 0.3}}, "structure": {"cell": {"a": 7.598, "b": 12.943, "c": 8.81, "beta": 107.26}, "sites": [["Cs", "4g", 0, 0.174, 0], ["Ac", "4h", 0, 0.334, 0.5], ["Zr", "2c", 0, 0, 0.5], ["Se", "4i", 0.2288, 0, 0.3124], ["Se", "8j", 0.2149, 0.149, 0.6884]], "relaxed_in": "r²SCAN+rVV10", "starting_structure": "a calculated one from the Alexandria database"}, "ground_state": {"method": "r²SCAN+rVV10", "program": "our DFT code", "energy_above_hull_meV_per_atom": 68, "magnetic_order": "none"}, "notes_on_the_results": {"notes": ["Aligned by the mean electrostatic potential, HSE06's valence-band top lies 0.27 eV below r²SCAN+rVV10's, and its conduction-band bottom 0.23 eV above r²SCAN+rVV10's, whose gap is 2.18 eV with the supercell's settings. These values leave out spin–orbit coupling, which narrows the ground state's gap by 0.14 eV. Unless it is said below, a deep level stays put while those edges move, so its depth changes by that edge's shift.", "At the level (+1/0) the electron is localised on a single Zr (one with 6 Se neighbours). Its energy is taken from the orbital that it fills, in the distorted cell with that orbital empty, since r²SCAN would spread it out, and moves with the conduction-band bottom from r²SCAN to HSE06. It isn't known whether the defect can turn negative.", "At a charge of +1, it has 6 Se at 2.71 to 2.76 Å, where Ac had 6 Se at 3.10 Å. At a charge of 0 the defect has the localised electron. 49% of its orbital is on one Zr, with 13% on one Hf and 14% in all on two more Zr, up to 7.3 Å away. The first Zr's 6 bonds to Se, of 2.70 to 2.85 Å, change by between −0.02 and +0.08 Å.", "These energies put the crystal 68 meV per atom above its competing phases of other formulas, so it is taken as level with them, which narrows the chemical potentials' range or fixes them.", "Where a closed shell's last filled and first empty orbitals lay close in energy and were at least partly localised, our DFT code relaxed it in r²SCAN+rVV10 both without spin and as a triplet. For the charge of −1, where they lay 0.10 eV apart, the triplet puts an electron into the conduction band, and so isn't counted as a state of the defect; its total energy is 0.08 eV lower than the closed shell's. With the true, wider gap the defect might hold such a triplet, so the spin at −1 is unsure in r²SCAN+rVV10. No state with opposed spins and no net moment was sought.", "For the charge of −1 the higher spin is passed over only for how its spread carriers are counted. With the true, wider gap the defect might hold them otherwise than in r²SCAN+rVV10, and that spin might then be the lower. So the energy at a charge of −1 turns on that, and isn't settled.", "At a charge of 0 the defect can capture a hole from the valence-band top, which frees 2.32 eV. The atoms then move, by 2.1 amu^½ Å in mass-weighted distance, and give 0.29 eV to phonons, so the emission peaks at 2.03 eV. Of that relaxation, 0.18 eV is the correction for the cell's size, mostly for the ions' polarisation beyond it. The motion and its forces are only those within the cell. By the forces that set off that motion, the phonons' mean energy is 20 meV, and so the Huang–Rhys factor is 14. That makes the band 0.18 eV wide at half its height in the cold, and 0.30 eV at 300 K. The two states' parabolas cross 3.5 eV up, which is the classical barrier to capture without light. Any error in HSE06's gap passes into these energies. Stiff modes rule the phonons' mean energy, so the Huang–Rhys factor is a lower bound. This isn't the light of a transition within Hf's own d or f shells, which wasn't calculated. The hole is taken from its band's edge, though by this method it first traps itself in this crystal, by 0.20 eV, which would lower the zero-phonon line by as much. In our tests in GaN, this method's emission peaks were 0.15 to 0.9 eV too low.", "Where Hf has a partly filled d or f shell, its levels are less sure, since r²SCAN misplaces such a shell. At a charge of −1 the extra electrons spread widely from each of the search's usual starting structures that settled in PBEsol, whose conduction band lies too low. So four distorted starting structures were relaxed again at a k-point where that band lies 0.07 eV higher. None gave a settled structure with those electrons localised in the gap. A DX centre isn't ruled out.", "This method gives each carrier all of its band edge's move from r²SCAN to HSE06, or none of it, though a carrier may really take a part. Carriers that several atoms near the defect share are given none, which may leave the calculated state too low at a charge of +2. Carriers in a wide orbital are given all of it, which raises the calculated state by 0.5 eV at a charge of −1, and may be too much. So the energy at a charge of −1 turns on that, and isn't settled.", "These numbers aren't settled, and are only for information. With the Fermi level at the valence-band top, the formation energy came out at 3.99 eV at a charge of −1.", "With the Fermi level less than 1.60 eV above the valence-band top its energy is below zero, so it would form until it had pushed the Fermi level back. No growth is in equilibrium with so unstable a crystal. Its own atoms' chemical potentials are on average 0.07 eV higher than those that are used, and one element's may be many times that, which would shift the formation energies, but not the levels.", "Only the nearest neighbours are listed, so longer bonds may be left out. HSE06 often makes so wide a gap too narrow, by a few tenths of an eV or, in the widest, by over 2 eV, so levels may lie further from one edge or both than is given, and one just inside the true gap may be missed. The edges' error also passes into the formation energies of charged states, and of those with a shallow or localised carrier."]}, "run_times": {"this_property": ["Our DFT code, r²SCAN single point, 2 runs (11 atoms): 26 s (3×3×3 k-mesh) and 26 s (100 k-points) on 4 vCPUs.", "Our DFT code, r²SCAN single point with band energies (11 atoms, 3×3×3 k-mesh, bands at 77 k-points): 9 s on 16 vCPUs (AMD EPYC).", "Our DFT code, r²SCAN single point with band energies, 2 runs (11 atoms): 16 s (3×3×3 k-mesh, bands at 10 k-points) and 47 s (48 k-points, bands at 4 k-points) on 4 vCPUs.", "Our DFT code, HSE06 single point with band energies (11 atoms, 3×3×3 k-mesh, bands at 3 k-points): 99 s on 32 vCPUs (AMD EPYC).", "Our DFT code, r²SCAN DFPT Γ-point phonons, permittivity and Born charges with their ground state (11 atoms, 45 k-points, 144-point k-mesh for the field's response in a reduced basis): 19 min on 16 vCPUs (Intel Xeon).", "pydefect, finite-size charge corrections, 20 runs: 2 to 5 s each on 4 vCPUs, summing to 53 s.", "Our DFT code, r²SCAN+rVV10 relaxation of a supercell's atoms, to compare its spins (55 atoms, 1 k-point, 2 steps): 3.0 min on 4 vCPUs (Intel Xeon).", "Our DFT code, r²SCAN+rVV10 relaxation of a supercell's atoms, to compare its spins (55 atoms, 1 k-point, spin-polarised, 3 steps): 2.1 min on 16 vCPUs (Intel Xeon).", "Its runs, timed or not, include those on the perfect crystal, and any on an element, but not those behind its hull of competing phases."]}}